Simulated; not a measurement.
{"formula": "AgGaTe2", "space_group": "P2_1/c", "property": "band gap under pressure", "method": {"name": "r²SCAN+rVV10, from cells of slightly less and more volume with the shape and atoms relaxed, at 0 K", "program": "dft", "known_error": "In our tests of r²SCAN on nine mostly stiff crystals without moments, the gap's dE/d ln V was on average 1.0 eV from the measured one and its dE/dP 7 meV per GPa, though a soft crystal's error per GPa can be many times that."}, "notes": ["The slopes leave out spin–orbit coupling, which can change them.", "The remaining notes are on the crystal's structure and ground state.", "r²SCAN+rVV10 puts Cu's and Ag's filled d levels too high, so such a compound's gap is typically 0.6 to 1.1 eV too narrow, and can close."], "values": {"gap_slope_with_pressure_meV_per_GPa": 39.8, "gap_slope_with_log_volume_eV": -1.7, "least_direct_gap_slope_with_log_volume_eV": -2.55, "hydrostatic_bulk_modulus_GPa": 42.6}, "measured": ["Measured on AgGaTe2 (I-42d): bulk modulus 41.21 GPa (powder).", "Measured on AgGaTe2 (chalcopyrite, I-42d): bulk modulus 35.7 GPa."], "structure": {"cell": {"a": 8.365, "b": 8.196, "c": 7.517, "beta": 114.28}, "sites": [["Ag", "4e", 0.1181, 0.1088, 0.4298], ["Ga", "4e", 0.336, 0.6303, 0.5051], ["Te", "4e", 0.1596, 0.6601, 0.7262], ["Te", "4e", 0.3204, 0.1494, 0.8279]], "relaxed_in": "r²SCAN+rVV10", "starting_structure": "a calculated one from the Open Quantum Materials Database"}, "ground_state": {"method": "r²SCAN+rVV10", "program": "dft", "energy_above_hull_meV_per_atom": 44, "band_gap_eV": 0.87, "band_gap_with_spin_orbit_eV": 0.78, "magnetic_order": "none"}, "notes_on_the_results": {"notes": ["With 2% less and more volume (steps of 0.02 in ln V), and the shape and atoms relaxed, the pressure changes by +0.90 and −0.81 GPa, which is a bulk modulus of 42.6 GPa. Each 1% of volume changes a by 0.22%, b by 0.50% and c by 0.24%, and the angles too.", "The r²SCAN+rVV10 gap changes by +36 meV when squeezed and by −32 meV when stretched, so dE/d ln V is −1.70 eV and dE/dP is 39.8 meV per GPa.", "The least direct gap changes by +53 meV when squeezed and by −50 meV when stretched, so its dE/d ln V is −2.55 eV and its dE/dP is 59.9 meV per GPa.", "The remaining notes are on the crystal's structure and ground state.", "The crystal lies 44 meV per atom above another structure of this formula, a measured one (COD 1509354) in space group I-42d."]}, "run_times": {"this_property": ["r²SCAN+rVV10 relaxation in a fixed cell, 7 runs (16 atoms, 90 k-points): from 16 s (1 step) to 75 s (4 steps) on 16 vCPUs, summing to 4.1 min.", "r²SCAN+rVV10 single point with band energies, 3 runs (16 atoms, 48 k-points): from 12 s (bands at 36 k-points) to 16 s (bands at 37 k-points) on 16 vCPUs, summing to 42 s.", "Together these used 77 vCPU-minutes."]}}